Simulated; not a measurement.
{"formula": "Mg5Cu4", "space_group": "C2/m", "property": "optical response and colour of a metal", "method": {"name": "r²SCAN", "program": "dft", "known_error": "In our tests on 21 metals, its reflectance near 633 nm missed the measured one by 4 percentage points in the median, but by 19 to 28 in copper, TiN and AuAl₂, and in an earlier test by 38 in VN."}, "notes": ["The spectrum is that of independent particles, without local fields or spin–orbit coupling. The free electrons' damping isn't calculated, but taken as 0.1 eV. The transitions between bands are smeared by 0.1 eV, and their lifetimes, which would smooth peaks and dips, are left out.", "A reflectance is a flat surface's at normal incidence, and the colour is that of its mirror reflection in daylight. They and ε are means over polarisations. The film is free-standing and has that mean ε, and the sunlight is AM1.5G. The sphere is far smaller than the wavelength, and a value for a range is a mean over photon energy. The dip is the lowest clear local minimum from 390 to 750 nm, and its place is only rough.", "r²SCAN puts the filled d bands of Cu too high, so any transitions from them begin too low, in a true metal by some tenths of an eV.", "The lowest plasmon is taken as the first energy at which ε₁ rises through zero with an ε₂ under 2, or under 5 if that zero is sharp. The strongest peak of energy loss can lie far higher. Over 8 eV ε₁ often grazes zero, so the plasmon can be many eV wide, and another zero could have counted. Its energy hasn't been tested against measurement."], "caution": "The crystal's structure or ground state is in some doubt; see the notes after the results.", "structure": {"cell": {"a": 9.602, "b": 4.444, "c": 8.251, "beta": 125.05}, "sites": [["Mg", "2a", 0, 0, 0], ["Mg", "4i", 0.1271, 0, 0.4454], ["Mg", "4i", 0.2419, 0, 0.8736], ["Cu", "4i", 0.3548, 0, 0.3481], ["Cu", "4i", 0.5347, 0, 0.2279]], "relaxed_in": "r²SCAN", "starting_structure": "a calculated one from the Alexandria database"}, "values": {"unscreened_plasma_energy_of_free_electrons_eV": 7.08, "least_unscreened_plasma_energy_over_polarisations_eV": 6.73, "polarisation_of_plasmon_and_onset": "in the direction in which the crystal conducts best", "lowest_plasmon_eV": 12.34, "interband_onset_eV": null, "reflectance_percent": {"450 nm": 76, "550 nm": 73, "633 nm": 69, "650 nm": 68}, "permittivity_at_633_nm": {"ε1": -15, "ε2": 22}, "dip_in_reflectance": {"wavelength_nm": 680, "reflectance_percent": 68}, "interband_ε2": {"0.5 eV": 50, "0.75 eV": 23, "1 eV": 20, "1.25 eV": 20, "1.5 eV": 19, "2 eV": 21, "3 eV": 7.0, "5 eV": 2.7}, "plasmonic_quality_−ε1/ε2_at_633_nm": 0.67, "colour_CIELAB": {"L*": 88, "a*": -2, "b*": -3, "C*": 4}, "sunlight_absorbed_by_an_opaque_piece_percent": 23, "daylight_through_a_10_nm_film_percent": 19, "width_of_hyperbolic_range_eV": 0.0, "absorption_of_a_small_sphere_in_water_um2_per_um3": {"400 to 700 nm": 12, "700 to 1350 nm": 3.9}, "mean_interband_ε2_from_800_to_2500_nm": 23}, "ground_state": {"method": "r²SCAN", "program": "dft", "energy_above_hull_meV_per_atom": 64, "magnetic_order": "none"}, "notes_on_the_results": {"notes": ["The free electrons' plasma energy is 7.08 eV (7.5 along b, 7.0 at 58° from c and 6.7 at 23° from a). The plasmon is given for light polarised in the direction in which the crystal conducts best. With the transitions between bands, the lowest plasmon lies at 12.34 eV, where that polarisation's ε₁ rises through zero and ε₂, with the free electrons' part, is 0.56.", "Up to 8 eV, the mean ε₂ of the transitions between bands has a local peak of 24 at 1.8 eV. For light polarised in the direction in which the crystal conducts best, the ε₂ of the transitions between bands is already over 1 at 0.3 eV, the lowest energy that is looked at, so no onset is given. A clear window, in which it stays under 1 just above the plasmon, is looked for only where the plasmon lies under 5 eV.", "At 633 nm, by axis, ε is −26 + 27i at 15° from a, −11 + 21i at 50° from c and −7.5 + 19i along b. Depending on the polarisation, the reflectance runs from 62 to 78%, a contrast of 16 points.", "The absorption of a small sphere of it in water has no strong, clear peak between 0.5 and 5 eV, but rises to 192 μm² per μm³ by 5 eV. The sphere's plasmon needs ε₁ near −3.5 and a small ε₂.", "The remaining notes are on the crystal's structure and ground state.", "The crystal's relaxation moved far from the starting structure."]}, "run_times": {"this_property": ["r²SCAN single point with independent-particle optics (9 atoms, 500 k-points, 250-point k-mesh for the optics, 109 bands, k·p interpolation between the k-points): 1.8 min on 16 vCPUs (Intel Xeon)."]}}